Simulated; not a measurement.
{"title": "an adsorbed RuOCl taking Cl from the terrace, and leaving as RuOCl₂, on Ru(0001) with 1 Cl on the cell's terrace", "sort": "a metal adatom's uptake of a ligand, and its desorption", "process": "chemical etching, by neutral molecules or atoms in a vacuum, with no ions, light or solvent", "equation": "*RuOCl + *Cl → RuOCl₂(g)", "notation": "A star marks an atom or group that is bound to the metal, and (g) one molecule in the gas. The adatom is written with every ligand that touches it, whether or not that also touches the terrace.", "surface": "Ru(0001), with one Ru adatom as *RuOCl, and 1 further Cl on the terrace in each cell (1.0 per nm²). A learned potential relaxed 240 arrangements, and DFT 3 of the lowest that have just those ligands on the adatom, a further Cl near it and a whole terrace. The lowest that kept those ligands and the terrace in DFT is used, and another form may be lower.", "series": [{"series": "A metal's adatom takes a ligand from the terrace and desorbs (the element that it takes: Cl; the atoms of that element that it already has: 1; its other ligands, which are O atoms: 1; the atoms of that element on the cell's terrace: 1)", "what_changes": "the metal and its face", "here": "Ru on Ru(0001)"}, {"series": "A metal's adatom takes a ligand from the terrace and desorbs (the metal and its face: Ru on Ru(0001); the atoms of that element that it already has: 1; its other ligands, which are O atoms: 1; the atoms of that element on the cell's terrace: 1)", "what_changes": "the element that it takes", "here": "Cl"}, {"series": "A metal's adatom takes a ligand from the terrace and desorbs (the metal and its face: Ru on Ru(0001); the element that it takes: Cl; its other ligands, which are O atoms: 1; the atoms of that element on the cell's terrace: 1)", "what_changes": "the atoms of that element that it already has", "here": 1}, {"series": "A metal's adatom takes a ligand from the terrace and desorbs (the metal and its face: Ru on Ru(0001); the element that it takes: Cl; the atoms of that element that it already has: 1; the atoms of that element on the cell's terrace: 1)", "what_changes": "its other ligands, which are O atoms", "here": 1}, {"series": "A metal's adatom takes a ligand from the terrace and desorbs (the metal and its face: Ru on Ru(0001); the element that it takes: Cl; the atoms of that element that it already has: 1; its other ligands, which are O atoms: 1)", "what_changes": "the atoms of that element on the cell's terrace", "here": 1}], "method": {"slab": "The slab was cut from the bulk crystal, with 4 atomic layers. The lowest 2 are held at the bulk's places. For this record DFT relaxed all but the 32 held atoms of the slab's 68 (Ru₆₅OCl₂), in a periodic cell of 10.79 by 10.79 Å at 120° (1.01 nm²) that is 22.5 Å high.", "dft": "Plane-wave PAW DFT, with a cutoff of 540 eV (around which the plane waves fade out), a 3×3 mesh of k-points shifted from Γ by 0.5 and 0.5 of a step, Gaussian smearing of 0.2 eV and a dipole correction. Each gas is one molecule in a box, at the same cutoff. Structures were converged on r²SCAN+rVV10's own forces, to 0.03 eV/Å unless a doubt says otherwise, by our optimiser, in which a learned potential only chooses the next point. Each energy is then a single point with a search for lower electronic states, magnetic ones included. The values in rev-vdW-DF2 and RPBE are such single points on r²SCAN+rVV10's structures, and not those methods' own minima or saddles. RPBE has no dispersion term, so can put a state that dispersion binds, as it does a large adsorbed molecule, far too high.", "search": "Paths were searched with the potential PET-MAD (PET-MAD-S 1.6, learned from r²SCAN without spin), with D3(BJ) added. From 2 choices of reacting atoms it relaxed 94 poses with the bonds half made, tried to climb from 2 of them to saddles, and drove the bonds from 10 other starts, and found 10 paths, repeats included. The choices were of these sorts: with Cl pulled along the terrace; with Cl pulled off the terrace. 3 of the lowest paths were then tried in DFT. Each saddle has a negative curvature in DFT, and was followed down on both sides. A lower path, or another reaction altogether, may exist. Beside those counts, a second search from 20 new starts, with another learned potential, offered DFT two further paths. DFT's choice at that stage came from it. A further search with the first potential set a terrace's Cl down all around the group, and pulled it in from 2 places where it came to rest. That gave no path, or none that looked clearly better, for DFT to follow. The path from those searches leaves out a move of over 1 Å on the terrace. So a learned potential tried 268 hops, turns and uptakes, in search of a whole route, with any minima that the terrace's symmetry or an exchange of like atoms relates taken as one. DFT sized 1 route, by a few steps of relaxation at new minima, and across the proposed modes of new saddles. The record gives the best that DFT then followed, with each saddle converged and followed down on both sides. Not every saddle's vibrations were calculated, and at those without, only a few directions were tested for a second negative curvature.", "zero_point_terms": "They are harmonic, from the vibrations of 9 atoms at and around the reacting bonds, with all the others held.", "warnings": "The optimiser's points go through the program's interface for dynamics, which can warn of a trajectory's energy whenever the search jumps to an unrelated structure. A real change of electronic state at a given structure shows against its single point, and is then listed as a doubt."}, "known_errors": ["This sort of step hasn't been checked against measurements. In a related check of 14 measured bonds of H, O, Cl and I atoms to metals, r²SCAN+rVV10 overbound by a mean 12% (28% in the four with a halogen), where RPBE erred by 5%.", "In 25 such steps whose site and path were searched again, from other seeds and harder, the barrier moved by a mean 0.09 eV (16%). It fell by 0.1 to 0.2 eV in four, and rose by 0.1 to 0.5 eV in six. ", "Energies are electronic ones, extrapolated to no smearing, with no zero-point, thermal or entropy terms and no spin–orbit coupling. They hold for this slab and coverage, and the slab's size wasn't varied for this case.", "The adatom stands for one that a step edge, an ion or earlier etching has supplied, and the cost of making it isn't included. Real metals often etch through a thicker reacted layer, or as dimers and trimers, which weren't calculated."], "doubts": ["The leaving molecule has an open shell, for which semilocal DFT without spin–orbit coupling is less sure. That bears only on the energies to the gas."], "reacting_bonds": {"mechanism_searched": "The adatom binds one more Cl, which may also stay bound to the terrace. The path ends at the adsorbed RuOCl₂, if that has a minimum, and the desorption is then given only as an energy.", "bonds_to_form": ["Ru65–Cl68"], "bonds_free_to_break_or_stay": ["Ru53–Cl68", "Ru54–Cl68", "Ru58–Cl68"]}, "outcome": "4 saddles were found on the path. The step's largest rise is from the surface before the step to the products apart. At the path's end the new ligand is on 3 terrace atoms. At the path's end the new bond is only partly formed, at 2.91 Å. From there r²SCAN+rVV10 finds no further rise on the way to the bound product, at 2.49 Å, which lies 0.01 eV lower, or 1% of the barrier.", "values": [{"quantity": "barrier", "definition": "The energy of saddle 4 less that of the surface before the step. It's the path's largest rise from a minimum to a later saddle.", "eV": {"r²SCAN+rVV10": 0.98, "rev-vdW-DF2": 0.91, "RPBE": 0.71}, "agreement": "The slab's 2 methods with dispersion span 0.07 eV, or 7% of r²SCAN+rVV10's value.", "zero_point_term_to_add_eV": {"r²SCAN+rVV10": -0.02}}, {"quantity": "reverse barrier", "definition": "The energy of saddle 4 less that of the path's end. It's the largest such rise on the way back from the path's end, from a minimum that has the new bond, and before any clearly lower one that lacks it.", "eV": {"r²SCAN+rVV10": 0.07, "rev-vdW-DF2": 0.05, "RPBE": 0.02}, "agreement": "The slab's 2 methods with dispersion span 0.02 eV.", "zero_point_term_to_add_eV": {"r²SCAN+rVV10": -0.01}}, {"quantity": "largest rise", "definition": "Each method's own largest rise from one state to a later one, between the reactants and the products, among the states that it calculated. In r²SCAN+rVV10 it's from the surface before the step to the products apart.", "eV": {"r²SCAN+rVV10": 6.06, "rev-vdW-DF2": 5.63, "RPBE": 3.83}, "agreement": "The slab's 2 methods with dispersion span 0.43 eV, or 7% of r²SCAN+rVV10's value.", "zero_point_term_to_add_eV": {"r²SCAN+rVV10": -0.04}}, {"quantity": "reaction energy", "definition": "The energy of the products apart less that of the surface before the step. It's negative where the step releases energy. The surface after was relaxed from an earlier path's end, and may not be in its lowest form.", "eV": {"r²SCAN+rVV10": 6.06, "rev-vdW-DF2": 5.63, "RPBE": 3.83}, "agreement": "The slab's 2 methods with dispersion agree on the sign, and span 0.43 eV, or 7% of r²SCAN+rVV10's value. RPBE, without dispersion, has the same sign as r²SCAN+rVV10.", "zero_point_term_to_add_eV": {"r²SCAN+rVV10": -0.04}}, {"quantity": "reaction energy before anything leaves", "definition": "The energy of the path's end less that of the surface before the step. The path's end may not be the adsorbed product's lowest form.", "eV": {"r²SCAN+rVV10": 0.91, "rev-vdW-DF2": 0.86, "RPBE": 0.69}, "agreement": "The slab's 2 methods with dispersion agree on the sign, and span 0.05 eV, or 5% of r²SCAN+rVV10's value. RPBE, without dispersion, has the same sign as r²SCAN+rVV10.", "zero_point_term_to_add_eV": {"r²SCAN+rVV10": -0.01}}, {"quantity": "desorption energy of what leaves", "definition": "The energy of the products apart less that of the path's end. It includes the surface's relaxation afterwards, and no barrier to it was searched for. The path's end may not be the adsorbed product's lowest form.", "eV": {"r²SCAN+rVV10": 5.15, "rev-vdW-DF2": 4.78, "RPBE": 3.15}, "agreement": "The slab's 2 methods with dispersion agree on the sign, and span 0.37 eV, or 7% of r²SCAN+rVV10's value. RPBE, without dispersion, has the same sign as r²SCAN+rVV10.", "zero_point_term_to_add_eV": {"r²SCAN+rVV10": -0.03}}], "rate_constants": {"about": "log₁₀ of rates in s⁻¹ over one saddle at one site, by harmonic transition-state theory. Each takes its method's energies, and r²SCAN+rVV10's quantum vibrations of the atoms that the zero-point terms cover, with those under 50 cm⁻¹ raised to that. The spread is that of the methods with dispersion. It isn't the whole error, since tunnelling, other paths, anharmonic motion and the other atoms' entropy are left out. None is given where a barrier is too low for the theory, or from a molecule that the method binds by under 3kT. They haven't been checked against measurements, and aren't rates of growth or etching.", "tables": [{"of": "From the surface before the step over saddle 4. The products lie above this saddle, so the whole step can be far slower.", "rates": [{"celsius": 25, "log10_per_second": {"r²SCAN+rVV10": -3.4, "rev-vdW-DF2": -2.1, "RPBE": 1.2}, "spread_in_decades": 1.3}, {"celsius": 250, "log10_per_second": {"r²SCAN+rVV10": 3.7, "rev-vdW-DF2": 4.4, "RPBE": 6.4}, "spread_in_decades": 0.7}, {"celsius": 600, "log10_per_second": {"r²SCAN+rVV10": 7.5, "rev-vdW-DF2": 7.9, "RPBE": 9.1}, "spread_in_decades": 0.4}]}, {"of": "Backwards from the path's end over saddle 4.", "rates": [{"celsius": 25, "log10_per_second": {"r²SCAN+rVV10": 11.1, "rev-vdW-DF2": 11.5, "RPBE": null}, "spread_in_decades": 0.4}, {"celsius": 250, "log10_per_second": {"r²SCAN+rVV10": 11.7, "rev-vdW-DF2": 11.9, "RPBE": null}, "spread_in_decades": 0.2}, {"celsius": 600, "log10_per_second": {"r²SCAN+rVV10": 12.0, "rev-vdW-DF2": 12.1, "RPBE": null}, "spread_in_decades": 0.1}]}]}, "notes": ["A separate search found no form of the adsorbed product that lies more than 0.05 eV below the path's end in r²SCAN+rVV10.", "In rev-vdW-DF2 the atoms' moments differ much from r²SCAN+rVV10's in the surface before the step, the leaving gas and saddle 1.", "In RPBE the atoms' moments differ much from r²SCAN+rVV10's in the surface before the step, the leaving gas and saddle 1."], "states": {"about": "All of these are r²SCAN+rVV10's, unless a key names another method. An atom's number is its place in the cell, and a bonded neighbour is any atom within about 1.3 times the sum of the covalent radii, which at a saddle can be a mere contact. Energies count from the surface before the step, with any arriving gas far away. An imaginary wavenumber is from DFT's curvature along a direction that the optimiser's model gave, so its size is a lower limit. Atoms' moments are Hirshfeld's. Where a molecule has no bound empty level, its LUMO is a state of its box. A d band's centre is taken from 10 eV below the Fermi level to 5 eV above. The dipole is the whole cell's, and is positive where its positive end is on top.", "in_order": [{"state": "the surface before the step", "is": "a minimum", "energy_eV": 0.0, "lengths_Å": {"Ru65–Cl68": 4.5, "Ru53–Cl68": 2.46, "Ru54–Cl68": 4.52, "Ru58–Cl68": 3.7}, "bonded_neighbours_Å": {"Ru53": "Cl68 2.46, 9 Ru at 2.56 to 2.76", "Ru54": "Cl67 2.48, 9 Ru at 2.61 to 2.75", "Ru58": "9 Ru at 2.54 to 2.76", "Ru65": "O66 1.84, Ru59 2.36, Ru55 2.37, Ru60 2.70, Cl67 2.37", "Cl68": "Ru53 2.46, Ru56 2.47, Ru57 2.48"}, "bader_charges_e": {"Ru53": 0.1, "Ru54": 0.1, "Ru58": 0.0, "Ru65": 0.6, "Cl68": -0.46}, "moments_muB": {"cell": 0.63, "Ru53": -0.01, "Ru54": 0.01, "Ru58": -0.01, "Ru65": 0.56, "Cl68": 0.0}, "work_function_eV": 5.09, "d_band_centres_from_the_fermi_level_eV": {"Ru53": -1.79, "Ru54": -1.7, "Ru58": -1.73, "Ru65": -1.82}, "dipole_e_Å": 0.03}, {"state": "the path's start", "is": "a minimum", "energy_eV": 0.0, "lengths_Å": {"Ru65–Cl68": 4.5, "Ru53–Cl68": 2.46, "Ru54–Cl68": 4.52, "Ru58–Cl68": 3.7}}, {"state": "saddle 1", "is": "a saddle", "energy_eV": 0.23, "lengths_Å": {"Ru65–Cl68": 5.18, "Ru53–Cl68": 2.42, "Ru54–Cl68": 4.03, "Ru58–Cl68": 3.02}, "angles_deg": {"Ru53–Cl68–Ru65": 103, "Ru54–Cl68–Ru65": 144, "Ru58–Cl68–Ru65": 127}, "imaginary_wavenumber_per_cm": 91, "bonded_neighbours_Å": {"Ru53": "Cl68 2.42, 9 Ru at 2.56 to 2.73", "Ru54": "Cl67 2.48, 9 Ru at 2.61 to 2.74", "Ru58": "9 Ru at 2.56 to 2.74", "Ru65": "O66 1.84, Ru59 2.37, Ru55 2.37, Ru60 2.69, Cl67 2.37", "Cl68": "Ru53 2.42, Ru57 2.42"}, "bader_charges_e": {"Ru53": 0.11, "Ru54": 0.11, "Ru58": 0.04, "Ru65": 0.6, "Cl68": -0.47}, "moments_muB": {"cell": 0.66, "Ru53": -0.01, "Ru54": 0.01, "Ru58": -0.02, "Ru65": 0.57, "Cl68": 0.0}, "work_function_eV": 5.13, "dipole_e_Å": 0.01, "other_bonds_since_the_reactants": "Ru56–Cl68 parted"}, {"state": "intermediate 1", "is": "a minimum", "energy_eV": 0.11, "lengths_Å": {"Ru65–Cl68": 5.07, "Ru53–Cl68": 2.48, "Ru54–Cl68": 3.7, "Ru58–Cl68": 2.48}, "bonded_neighbours_Å": {"Ru53": "Cl68 2.48, 9 Ru at 2.57 to 2.73", "Ru54": "Cl67 2.49, 9 Ru at 2.60 to 2.74", "Ru58": "Cl68 2.48, 9 Ru at 2.57 to 2.74", "Ru65": "O66 1.84, Ru59 2.36, Ru55 2.37, Ru60 2.69, Cl67 2.37", "Cl68": "Ru57 2.45, Ru58 2.48, Ru53 2.48"}, "bader_charges_e": {"Ru53": 0.09, "Ru54": 0.11, "Ru58": 0.1, "Ru65": 0.59, "Cl68": -0.47}, "moments_muB": {"cell": 0.54, "Ru53": -0.01, "Ru54": 0.02, "Ru58": -0.02, "Ru65": 0.47, "Cl68": 0.0}, "work_function_eV": 5.09, "dipole_e_Å": 0.03, "other_bonds_since_the_reactants": "Ru56–Cl68 parted"}, {"state": "saddle 2", "is": "a saddle", "energy_eV": 0.24, "lengths_Å": {"Ru65–Cl68": 5.24, "Ru53–Cl68": 2.48, "Ru54–Cl68": 3.68, "Ru58–Cl68": 2.48}, "angles_deg": {"Ru53–Cl68–Ru65": 86, "Ru54–Cl68–Ru65": 38, "Ru58–Cl68–Ru65": 56}, "imaginary_wavenumber_per_cm": 111, "bonded_neighbours_Å": {"Ru53": "Cl68 2.48, 9 Ru at 2.57 to 2.73", "Ru54": "Cl67 2.50, 9 Ru at 2.61 to 2.74", "Ru58": "Cl68 2.48, 9 Ru at 2.58 to 2.72", "Ru65": "O66 1.90, Ru55 2.28, Ru59 2.47, Ru60 2.63, Cl67 2.37", "Cl68": "Ru57 2.45, Ru53 2.48, Ru58 2.48"}, "bader_charges_e": {"Ru53": 0.09, "Ru54": 0.11, "Ru58": 0.1, "Ru65": 0.53, "Cl68": -0.46}, "work_function_eV": 5.06, "dipole_e_Å": 0.05, "other_bonds_since_the_reactants": "Ru56–Cl68 parted"}, {"state": "intermediate 2", "is": "a minimum", "energy_eV": 0.2, "lengths_Å": {"Ru65–Cl68": 5.33, "Ru53–Cl68": 2.47, "Ru54–Cl68": 3.66, "Ru58–Cl68": 2.48}, "other_bonds_since_the_reactants": "Ru56–O66 formed, and Ru56–Cl68 parted"}, {"state": "saddle 3", "is": "a saddle", "energy_eV": 0.58, "lengths_Å": {"Ru65–Cl68": 4.66, "Ru53–Cl68": 2.4, "Ru54–Cl68": 2.99, "Ru58–Cl68": 2.43}, "angles_deg": {"Ru53–Cl68–Ru65": 107, "Ru54–Cl68–Ru65": 49, "Ru58–Cl68–Ru65": 73}, "imaginary_wavenumber_per_cm": 79, "bonded_neighbours_Å": {"Ru53": "Cl68 2.40, 9 Ru at 2.57 to 2.75", "Ru54": "9 Ru at 2.57 to 2.75", "Ru58": "Cl68 2.43, 9 Ru at 2.58 to 2.71", "Ru65": "O66 1.95, Cl67 2.22, Ru55 2.29, Ru59 2.56, Ru60 2.58", "Cl68": "Ru53 2.40, Ru58 2.43"}, "bader_charges_e": {"Ru53": 0.11, "Ru54": 0.06, "Ru58": 0.1, "Ru65": 0.58, "Cl68": -0.47}, "work_function_eV": 5.45, "dipole_e_Å": -0.16, "other_bonds_since_the_reactants": "Ru56–O66 formed, and Ru54–Cl67, Ru56–Cl68 and Ru57–Cl68 parted"}, {"state": "intermediate 3", "is": "a minimum", "energy_eV": 0.49, "lengths_Å": {"Ru65–Cl68": 4.25, "Ru53–Cl68": 2.42, "Ru54–Cl68": 2.51, "Ru58–Cl68": 2.48}, "other_bonds_since_the_reactants": "Ru56–O66 formed, and Ru54–Cl67, Ru56–Cl68 and Ru57–Cl68 parted"}, {"state": "saddle 4", "is": "a saddle", "energy_eV": 0.98, "lengths_Å": {"Ru65–Cl68": 3.32, "Ru53–Cl68": 3.28, "Ru54–Cl68": 2.45, "Ru58–Cl68": 2.41}, "angles_deg": {"Ru53–Cl68–Ru65": 129, "Ru54–Cl68–Ru65": 76, "Ru58–Cl68–Ru65": 109}, "imaginary_wavenumber_per_cm": 93, "bonded_neighbours_Å": {"Ru53": "9 Ru at 2.54 to 2.74", "Ru54": "Cl68 2.45, 9 Ru at 2.57 to 2.74", "Ru58": "Cl68 2.41, 9 Ru at 2.59 to 2.74", "Ru65": "O66 1.92, Cl67 2.23, Ru55 2.28, Ru60 2.57, Ru59 2.63", "Cl68": "Ru58 2.41, Ru54 2.45"}, "bader_charges_e": {"Ru53": 0.0, "Ru54": 0.1, "Ru58": 0.09, "Ru65": 0.65, "Cl68": -0.47}, "work_function_eV": 5.63, "dipole_e_Å": -0.26, "other_bonds_since_the_reactants": "Ru56–O66 formed, and Ru54–Cl67, Ru56–Cl68 and Ru57–Cl68 parted"}, {"state": "the path's end", "is": "a minimum", "energy_eV": 0.91, "lengths_Å": {"Ru65–Cl68": 2.91, "Ru53–Cl68": 3.67, "Ru54–Cl68": 2.52, "Ru58–Cl68": 2.49}, "bonded_neighbours_Å": {"Ru53": "9 Ru at 2.55 to 2.73", "Ru54": "Cl68 2.52, 9 Ru at 2.57 to 2.75", "Ru58": "Cl68 2.49, 9 Ru at 2.58 to 2.73", "Ru65": "O66 1.93, Cl67 2.24, Ru55 2.30, Ru60 2.54, Ru59 2.63", "Cl68": "Ru58 2.49, Ru59 2.49, Ru54 2.52"}, "bader_charges_e": {"Ru53": -0.03, "Ru54": 0.08, "Ru58": 0.07, "Ru65": 0.67, "Cl68": -0.47}, "work_function_eV": 5.65, "dipole_e_Å": -0.27, "other_bonds_since_the_reactants": "Ru56–O66 and Ru59–Cl68 formed, and Ru54–Cl67, Ru56–Cl68 and Ru57–Cl68 parted"}, {"state": "the surface after the step", "is": "a minimum", "bonded_neighbours_Å": {"Ru53": "9 Ru at 2.57 to 2.70", "Ru54": "9 Ru at 2.57 to 2.70", "Ru58": "9 Ru at 2.57 to 2.70"}, "bader_charges_e": {"Ru53": -0.06, "Ru54": -0.06, "Ru58": -0.06}, "work_function_eV": 5.15, "dipole_e_Å": 0.02}, {"state": "the leaving gas", "is": "a molecule of RuOCl₂", "lengths_Å": {"Ru65–Cl68": 2.18}, "bonded_neighbours_Å": {"Ru65": "O66 1.66, Cl68 2.18, Cl67 2.18", "Cl68": "Ru65 2.18"}, "bader_charges_e": {"Ru65": 1.38, "Cl68": -0.39}, "moments_muB": {"molecule": 2.0, "Ru65": 1.44, "O66": 0.28, "Cl67": 0.14, "Cl68": 0.14}, "homo_lumo_gap_eV": {"r²SCAN+rVV10": 1.11}}]}, "structures": {"about": "Positions in Å of the reacting groups and the atoms that hold them, with the vacuum along +z. The minima and saddles are r²SCAN+rVV10's. The slab is periodic in its plane, so two bonded atoms may be printed a cell apart.", "the path's start": "Ru53 4.04 0.76 12.30; Ru54 2.68 3.11 12.37; Ru55 1.19 5.38 12.34; Ru56 -0.03 7.80 12.30; Ru57 1.34 10.13 12.32; Ru58 5.43 3.14 12.30; Ru59 4.20 5.39 12.33; Ru60 2.72 7.84 12.41; Ru65 2.71 5.76 14.13; O66 2.75 7.59 14.34; Cl67 2.72 3.49 14.81; Cl68 5.37 0.00 14.23", "saddle 1": "Ru53 4.04 0.76 12.31; Ru54 2.68 3.12 12.36; Ru55 1.19 5.38 12.34; Ru56 -0.03 7.78 12.28; Ru57 1.34 10.13 12.31; Ru58 5.42 3.12 12.31; Ru59 4.19 5.39 12.34; Ru60 2.70 7.85 12.41; Ru65 2.69 5.79 14.13; O66 2.67 7.61 14.35; Cl67 2.68 3.52 14.81; Cl68 5.39 0.87 14.32", "saddle 2": "Ru53 4.04 0.77 12.33; Ru54 2.68 3.12 12.35; Ru55 1.16 5.34 12.30; Ru56 0.02 7.77 12.33; Ru57 1.34 10.15 12.30; Ru58 5.40 3.14 12.33; Ru59 4.16 5.42 12.35; Ru60 2.69 7.88 12.41; Ru65 2.47 5.87 14.10; O66 1.84 7.67 14.15; Cl67 2.65 3.62 14.81; Cl68 5.42 1.55 14.23", "saddle 3": "Ru53 4.03 0.78 12.31; Ru54 2.69 3.09 12.30; Ru55 1.20 5.33 12.35; Ru56 0.04 7.75 12.37; Ru57 1.36 10.16 12.29; Ru58 5.39 3.13 12.32; Ru59 4.09 5.45 12.37; Ru60 2.71 7.89 12.38; Ru65 2.38 6.06 14.17; O66 1.47 7.76 13.93; Cl67 2.85 4.68 15.84; Cl68 4.61 1.97 14.31", "saddle 4": "Ru53 4.04 0.75 12.29; Ru54 2.70 3.08 12.32; Ru55 1.22 5.34 12.34; Ru56 0.03 7.78 12.38; Ru57 1.35 10.15 12.29; Ru58 5.39 3.13 12.32; Ru59 4.08 5.44 12.38; Ru60 2.71 7.88 12.37; Ru65 2.30 6.12 14.20; O66 1.46 7.82 13.93; Cl67 2.01 5.41 16.29; Cl68 4.07 3.31 14.33", "the path's end": "Ru53 4.04 0.75 12.29; Ru54 2.70 3.08 12.32; Ru55 1.23 5.35 12.34; Ru56 0.02 7.78 12.37; Ru57 1.35 10.16 12.29; Ru58 5.39 3.12 12.32; Ru59 4.09 5.45 12.40; Ru60 2.71 7.88 12.38; Ru65 2.31 6.15 14.20; O66 1.43 7.84 13.92; Cl67 1.81 5.63 16.32; Cl68 4.06 3.83 14.29"}, "run_times": ["search for an adatom's site with the learned potential PET-MAD and D3(BJ), 2 runs (68 atoms): 495 to 775 s each on 16 vCPUs (AMD EPYC).", "r²SCAN+rVV10 relaxation, with the learned potential PET-MAD choosing the steps, 9 runs (64 to 68 atoms): 138 to 1,589 s each on 16 vCPUs (AMD EPYC, AMD EPYC 9755, Intel Xeon).", "r²SCAN+rVV10 single point, with a search for lower electronic states, 22 runs (64 to 68 atoms): 490 to 1,597 s each on 16 vCPUs (AMD EPYC, AMD EPYC 9755, Intel Xeon).", "r²SCAN+rVV10 relaxations of a molecule in the DFT code, from several shapes and spins (4 atoms): 1,267 s on 8 vCPUs (AMD EPYC).", "search for the step's paths with the learned potential PET-MAD and D3(BJ) (68 atoms): 1,555 s on 16 vCPUs (AMD EPYC).", "starts for a second search with the learned potential PET-MAD and D3(BJ) (68 atoms): 564 s on 8 vCPUs (AMD EPYC).", "searches for saddles and their ends with a learned potential, and not DFT, 6 runs (68 atoms): 18 to 103 s each on one shared H100.", "single points on a second search's paths with the learned potential PET-MAD and D3(BJ) (68 atoms): 112 s on 4 vCPUs (AMD EPYC).", "r²SCAN+rVV10 search for saddles and their ends in the DFT code, with the learned potential PET-MAD choosing the steps, 2 runs (68 atoms): 18,800 to 21,739 s each on 16 vCPUs (AMD EPYC, AMD EPYC 9755).", "r²SCAN+rVV10 relaxation of a molecule in the DFT code, with the learned potential PET-MAD choosing the steps, 3 runs (4 atoms): 169 to 607 s each on 8 vCPUs (AMD EPYC, AMD EPYC 9755).", "r²SCAN+rVV10 single point of a molecule in the DFT code, with a search for lower electronic states, 2 runs (4 atoms): 93 to 324 s each on 8 vCPUs (AMD EPYC, AMD EPYC 9755).", "rev-vdW-DF2 single point of a molecule in the DFT code, with a search for lower electronic states (4 atoms): 144 s on 8 vCPUs (AMD EPYC).", "RPBE single point of a molecule in the DFT code, with a search for lower electronic states (4 atoms): 77 s on 8 vCPUs (AMD EPYC).", "rev-vdW-DF2 single point, with a search for lower electronic states, 3 runs (68 atoms): 323 to 537 s each on 16 vCPUs (AMD EPYC 9755, Intel Xeon).", "RPBE single point, with a search for lower electronic states, 3 runs (68 atoms): 278 to 406 s each on 16 vCPUs (AMD EPYC 9755, Intel Xeon, Intel Xeon 6975P-C).", "rev-vdW-DF2 single points on 4 structures in the DFT code, with a search for lower electronic states (68 atoms): 1,770 s on 16 vCPUs (Intel Xeon).", "RPBE single points on 4 structures in the DFT code, with a search for lower electronic states (68 atoms): 2,470 s on 16 vCPUs (AMD EPYC 9755).", "r²SCAN+rVV10 force constants by finite differences in the DFT code, 9 runs (64 to 68 atoms): 1,518 to 5,739 s each on 16 vCPUs (AMD EPYC, AMD EPYC 9755, Intel Xeon, Intel Xeon 6975P-C).", "r²SCAN+rVV10 force constants by finite differences in the DFT code (4 atoms): 368 s on 8 vCPUs (AMD EPYC).", "search for paths from an adatom's other sides with the learned potential PET-MAD and D3(BJ) (68 atoms): 910 s on 16 vCPUs (AMD EPYC).", "relaxations with a learned potential, and not DFT (68 atoms): 1 s on one shared H100.", "r²SCAN+rVV10 rough relaxation of a proposed saddle across its mode in the DFT code, with the learned potential PET-MAD choosing the steps, 4 runs (68 atoms): 1,028 to 2,049 s each on 16 vCPUs (AMD EPYC 9755, Intel Xeon 6975P-C).", "r²SCAN+rVV10 rough relaxation of a proposed minimum in the DFT code, with the learned potential PET-MAD choosing the steps, 3 runs (68 atoms): 816 to 1,414 s each on 16 vCPUs (AMD EPYC 9755, Intel Xeon 6975P-C).", "rev-vdW-DF2 single points on 5 structures in the DFT code, with a search for lower electronic states (68 atoms): 3,011 s on 16 vCPUs (AMD EPYC 9755).", "RPBE single points on 5 structures in the DFT code, with a search for lower electronic states (68 atoms): 2,863 s on 16 vCPUs (AMD EPYC 9755)."]}